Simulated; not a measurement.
{"formula": "Y2AlF9", "space_group": "P-3m1", "property": "surface energy and band edges", "of": {"face": "(0 1 -1 1)", "terminations": ["half a plane of F, with F at 0.24 Å and Y at 1.95 Å beneath it as cut", "half a plane of F, with F at 0.24 Å and Y at 1.95 Å beneath it as cut"]}, "method": {"name": "r²SCAN on a slab", "program": "dft"}, "notes": ["The cut leaves half of one plane on each side, and a face that ends in a whole plane can have very different values.", "The cut breaks 6.0 Y–F (2.15 to 2.19 Å) bonds per nm², for the two new faces together.", "The slab's two sides end in the same planes, but their atoms may lie differently, so its energy and stress are their means, and any pair of numbers has one for each.", "The slab is bare and stoichiometric. A learned potential (PET-OMat) chose its cut and starting positions, from which r²SCAN relaxed it.", "The remaining notes are on the crystal's structure and ground state.", "The gap of a halide in r²SCAN is typically 25 to 35% too narrow, by our tests."], "caution": "Some of these results are doubtful; see the notes after them.", "structure": {"cell": {"a": 5.77, "c": 7.152}, "sites": [["Y", "2d", "1/3", "2/3", 0.309], ["Al", "1a", 0, 0, 0], ["F", "3f", 0.5, 0, 0.5], ["F", "6i", 0.1487, 0.8513, 0.1445]], "relaxed_in": "r²SCAN", "starting_structure": "a calculated one, made by putting other elements into a structure from the Materials Project or the Crystallography Open Database and relaxing it with the learned potential PET-OMat", "slab": {"atoms": 72, "thickness_A": 12.3, "surface_cell": {"a": 9.19, "b": 11.54, "gamma": 71.7}}}, "values": {"mean_surface_energy_J_per_m2": null, "ionisation_energy_eV": null, "electron_affinity_eV": null}, "ground_state": {"method": "r²SCAN", "program": "dft", "energy_above_hull_meV_per_atom": 73, "magnetic_order": "none"}, "notes_on_the_results": {"notes": ["More than 3.5 Å below the face, neighbouring atoms move 1.0 Å against each other as the slab relaxes, so it may no longer be a piece of this crystal. So its figures are unreliable, and none is given as a value.", "The remaining notes are on the crystal's structure and ground state.", "The crystal's relaxation began in space group P321 with 12 atoms in the primitive cell, and ended within 0.03 Å of the higher symmetry of space group P-3m1."], "on_the_method": {"known_error": "None applies, since it gives no value."}}, "run_times": {"this_property": ["The learned potential PET-OMat, first guess at the structure, which DFT may not use (12 atoms): 10 s on 4 vCPUs (Intel Xeon).", "The learned potential PET-OMat, screening and relaxations of candidate slabs, 3 runs (at most 128 atoms): from 98 s (1 face) to 19 min (12 faces) on 16 vCPUs (AMD EPYC), summing to 23 min.", "r²SCAN relaxation in a fixed cell, 6 runs (cell with vacuum): from 33 s (48 atoms, 6 k-points, 7 steps) to 1.7 min (72 atoms, 4 k-points, 16 steps) on 16 vCPUs (AMD EPYC), summing to 6.7 min.", "r²SCAN single point, 9 runs (cell with vacuum): from 15 s (36 atoms, 12 k-points) to 41 s (72 atoms, 12 k-points) on 16 vCPUs (AMD EPYC), summing to 4.1 min.", "r²SCAN single point, 3 runs: from 14 s (12 atoms, 60 k-points) to 27 s (24 atoms, 48 k-points) on 4 vCPUs (AMD EPYC), summing to 63 s.", "r²SCAN single point with band energies, 2 runs (12 k-points, cell with vacuum): 56 s (60 atoms, bands at 29 k-points) and 1.8 min (72 atoms, bands at 22 k-points) on 16 vCPUs (AMD EPYC).", "r²SCAN single point with band energies (12 atoms, 36 k-points, bands at 1 k-point): 7 s on 4 vCPUs (AMD EPYC).", "HSE06 single point with band energies (12 atoms, 36 k-points, bands at 1 k-point): 8 s on 16 vCPUs (AMD EPYC).", "HSE06 single point (48 atoms, 6 k-points, cell with vacuum): 84 s on 16 vCPUs (AMD EPYC).", "Together these used 10 vCPU-hours.", "These runs were for 4 cuts of its faces together."]}}